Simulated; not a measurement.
{"material": "amorphous SiO₂/largely crystalline HfO₂ with an oxide layer of 75% Zr and 25% Lu", "family": "dipole layers between amorphous silica and largely crystalline hafnia", "design": {"dopant": "Zr", "codopant": "Lu", "share": 25}, "added_cations_1e14_per_cm2": {"Lu": 1.81, "Zr": 5.44}, "method": "Learned potentials made this structure. NEP89 quenched the two films, and PET-MAD relaxed them, and then, with every mass set to 25 u, melted the middle of the stack at 5000 K, held it at 3200 K for 4.5 ps, cooled it to 1400 K in 9 ps and then to 100 K, and relaxed it. r²SCAN at 500 eV (PAW, Γ point, dipole correction) then relaxed it for up to 12 steps, towards 0.12 eV/Å. Atoms tagged 0 stayed where the potentials put them, and those tagged 2 moved as one body. The undoped stacks' and crystalline oxides' values were calculated beforehand in the DFT code, with the same PAW files. A threshold shift is the vacuum step of a blank, which is the same stack with a layer of HfO₂, less this stack's.", "check_against_measurements": "This method missed its check: for six elements, differences between mean shifts were 0.32 V off, where 0.25 was allowed and predicting no change gives 0.44. That supports a large change's direction, and not its size. The other quantities are unchecked. No measured shift was compared for Lu. No measured shift was compared for Zr.", "limits": "There is no silicon channel, gate metal or fixed charge, and the layer was put at the interface by hand. The potentials have no explicit long-range electrostatics. PET-MAD's energies favour large dipoles more than r²SCAN's do, so it probably exaggerates differences between layers. The slab's free faces can set its gap. The melt's height is fixed by an assumed volume for each oxide, which the added thickness mostly repeats.", "note": "This is one small glass. Its step scatters from glass to glass by 0.6 to 1.2 V, depending on the layer, so only the mean of many is a prediction. A state's shares are as the DFT code divides it among the atoms, and another division would give other shares.", "zero_of_the_shifts": "The blank only adds HfO₂ to HfO₂, which should shift nothing, yet its vacuum step lies 0.26 ± 0.05 V from that of the stack with no layer, for an unknown cause. So the zero of these shifts is unsure by about that much, and those from the blank were mostly more negative than the measured ones. This layer's mean shift is negative from the blank and positive from the stack with no layer, so the calculation doesn't show which way it moves a threshold.", "threshold_shift_of_all_cells_V": {"mean": -0.093, "standard_error": 0.061, "cells": 127, "mean_from_the_stack_with_no_layer": 0.165}, "r2SCAN": {"vacuum_step_hafnia_less_silica_eV": -1.9, "slab_gap_eV": 4.22, "highest_filled_state_shares": {"O": 0.92, "Si": 0.01, "Hf": 0.01, "Zr": 0.02, "Lu": 0.04}, "lowest_empty_state_shares": {"O": 0.4, "Si": 0.0, "Hf": 0.6, "Zr": 0.0, "Lu": 0.0}, "threshold_shift_V": -0.005, "largest_force_left_eV_per_angstrom": 0.523, "dopants": {"Lu": {"effective_coordination_number": 5.13, "oxygen_bond_angstrom": 2.185, "share_of_its_oxygens_on_Si": 0.45, "share_of_its_oxygens_on_Hf": 0.45}, "Zr": {"effective_coordination_number": 4.57, "oxygen_bond_angstrom": 2.035, "share_of_its_oxygens_on_Si": 0.38, "share_of_its_oxygens_on_Hf": 0.42}}, "Si_O_Si_bridges": 40, "oxygens_on_one_Si": 16, "O_O_bonds": 0}, "structure_from_the_learned_potentials": {"cell_angstrom": [10.5, 10.5, 29.0], "elements": "O O O O O Si O Si O O O O Si O Si O Si O Si O O O O Si O Si Si Si O Si O O O Si O Si Si O Si Si O O Si O O Si O Si O O O O O O O Si Si O O O O Si O O O O O O Si O O Si O Hf O O O O Hf Hf O O Hf O O Hf O O Hf O Hf O O O O O Hf O Hf O O O O O O O Hf O O O Hf Hf Hf O O Hf O Hf Hf O O O Hf Hf Hf O O O O O O Hf Hf Hf O O Hf O O O O O O Hf O O Zr O Zr O O O O O O Lu O O Zr Zr Lu O Zr O O O Zr", "tags": "00010111010101100110000000010110111000000010110111001100010111111011110112222121121122112121222212112222122121122112121222111122211211121111121211111111111111111111111", "positions_angstrom": [[1.98, 3.914, 7.869], [7.871, 2.614, 7.987], [5.545, 5.747, 6.491], [5.326, 8.091, 10.312], [4.013, 0.08, 5.911], [1.722, 1.204, 12.092], [6.054, 5.444, 10.08], [10.447, 5.924, 11.079], [9.98, 6.447, 5.109], [8.692, 2.443, 13.305], [4.756, 4.007, 8.258], [2.891, 2.814, 18.019], [0.583, 4.335, 8.598], [7.108, 9.787, 9.768], [4.258, 8.799, 11.289], [0.914, 9.46, 8.848], [7.845, 2.907, 6.372], [2.677, 0.218, 12.851], [2.138, 10.39, 9.443], [8.814, 4.104, 5.85], [8.344, 1.584, 5.536], [6.611, 7.559, 8.168], [1.002, 4.284, 5.455], [5.262, 9.753, 6.527], [1.362, 9.98, 6.334], [8.335, 0.04, 6.059], [10.143, 5.045, 5.949], [5.226, 0.985, 19.207], [5.351, 8.254, 5.903], [4.822, 4.918, 14.953], [5.021, 9.611, 12.437], [2.798, 0.661, 8.162], [10.072, 5.158, 12.454], [7.89, 0.226, 10.831], [0.313, 1.354, 12.842], [9.176, 7.733, 5.747], [5.084, 4.227, 6.689], [10.095, 8.07, 7.044], [2.203, 3.553, 6.281], [0.196, 9.522, 7.4], [6.27, 3.27, 6.121], [4.989, 9.603, 8.114], [3.523, 3.859, 12.311], [9.394, 0.018, 7.314], [8.948, 1.005, 9.876], [4.646, 4.758, 9.727], [2.123, 1.965, 5.976], [2.658, 6.427, 11.267], [6.902, 4.879, 18.218], [8.404, 3.406, 10.6], [6.756, 10.362, 6.398], [8.835, 9.25, 5.13], [3.502, 7.575, 12.019], [2.598, 5.185, 12.308], [10.26, 2.956, 8.771], [2.582, 0.539, 6.563], [6.294, 7.138, 6.62], [3.219, 9.541, 10.28], [7.734, 7.048, 5.94], [3.429, 5.879, 9.913], [6.992, 1.44, 11.547], [7.721, 2.833, 12.039], [6.954, 4.16, 12.482], [9.067, 6.448, 10.452], [1.57, 0.974, 10.504], [10.331, 5.324, 7.552], [4.314, 3.657, 10.914], [0.73, 4.882, 10.075], [8.835, 2.492, 9.29], [6.137, 5.871, 15.073], [3.7, 4.014, 5.872], [6.046, 8.787, 9.073], [3.865, 0.384, 18.55], [1.671, 7.268, 22.363], [5.168, 0.585, 23.891], [10.42, 0.898, 22.065], [5.168, 3.392, 23.829], [4.642, 1.098, 15.195], [8.672, 2.018, 22.358], [4.014, 10.051, 14.103], [10.172, 7.534, 18.343], [1.668, 0.585, 23.886], [3.237, 3.79, 19.75], [4.968, 2.232, 20.234], [5.172, 8.645, 23.837], [5.172, 7.269, 22.368], [3.998, 7.983, 18.054], [1.74, 9.989, 19.655], [3.422, 9.934, 23.463], [1.75, 7.538, 20.082], [10.422, 9.936, 23.461], [8.778, 7.524, 15.885], [3.42, 0.9, 22.071], [8.671, 5.833, 23.888], [5.166, 5.832, 23.891], [6.925, 8.677, 21.886], [1.703, 1.099, 18.318], [10.42, 6.152, 22.069], [8.72, 0.886, 18.201], [5.172, 7.53, 20.242], [1.669, 5.832, 23.884], [3.42, 6.152, 22.068], [1.667, 3.392, 23.824], [6.92, 6.153, 22.076], [10.352, 10.046, 17.837], [3.414, 3.422, 21.874], [10.418, 4.681, 23.453], [5.485, 10.116, 20.084], [10.42, 8.672, 21.883], [8.548, 2.234, 20.025], [10.354, 3.548, 19.736], [3.417, 4.682, 23.455], [5.169, 2.018, 22.362], [7.26, 7.167, 12.85], [10.296, 5.002, 18.189], [6.922, 9.935, 23.467], [5.133, 4.711, 20.035], [1.669, 2.017, 22.355], [7.099, 8.841, 19.686], [1.674, 8.643, 23.832], [8.669, 3.394, 23.827], [10.416, 3.423, 21.87], [1.42, 6.234, 18.525], [5.239, 6.194, 18.686], [10.458, 8.944, 19.757], [8.779, 10.039, 19.924], [6.919, 3.426, 21.876], [6.921, 0.903, 22.077], [8.672, 8.644, 23.84], [1.519, 4.796, 20.033], [2.318, 2.739, 12.361], [6.919, 4.683, 23.46], [6.88, 3.527, 19.726], [3.583, 9.029, 19.726], [8.639, 7.458, 20.254], [8.675, 0.586, 23.888], [8.575, 6.116, 18.64], [1.691, 2.273, 20.226], [5.251, 8.693, 15.378], [8.6, 4.729, 20.084], [2.104, 0.893, 16.45], [3.429, 8.676, 21.881], [2.608, 8.954, 14.954], [8.672, 7.271, 22.368], [8.372, 1.192, 16.268], [7.453, 9.778, 14.533], [10.429, 8.545, 16.304], [1.672, 3.411, 15.017], [3.142, 2.55, 15.92], [6.434, 1.755, 18.388], [6.927, 7.349, 18.308], [1.534, 7.255, 16.714], [4.45, 3.917, 13.642], [3.33, 5.482, 18.342], [10.427, 2.14, 18.281], [6.481, 0.261, 16.122], [8.672, 10.019, 12.039], [3.604, 5.997, 15.009], [9.051, 0.349, 13.817], [7.078, 7.661, 14.709], [0.336, 3.451, 13.439], [1.153, 7.028, 11.164], [7.448, 5.797, 11.437], [4.707, 3.894, 16.189], [10.328, 9.713, 14.767], [7.204, 9.896, 17.935], [3.475, 7.638, 16.024]]}, "structure_after_r2SCAN": {"cell_angstrom": [10.5, 10.5, 29.0], "elements": "O O O O O Si O Si O O O O Si O Si O Si O Si O O O O Si O Si Si Si O Si O O O Si O Si Si O Si Si O O Si O O Si O Si O O O O O O O Si Si O O O O Si O O O O O O Si O O Si O Hf O O O O Hf Hf O O Hf O O Hf O O Hf O Hf O O O O O Hf O Hf O O O O O O O Hf O O O Hf Hf Hf O O Hf O Hf Hf O O O Hf Hf Hf O O O O O O Hf Hf Hf O O Hf O O O O O O Hf O O Zr O Zr O O O O O O Lu O O Zr Zr Lu O Zr O O O Zr", "tags": "00010111010101100110000000010110111000000010110111001100010111111011110112222121121122112121222212112222122121122112121222111122211211121111121211111111111111111111111", "positions_angstrom": [[1.98, 3.914, 7.869], [7.871, 2.614, 7.987], [5.545, 5.747, 6.491], [5.383, 8.172, 10.352], [4.013, 0.08, 5.911], [1.538, 1.255, 12.06], [5.912, 5.406, 10.076], [10.408, 5.892, 11.064], [9.98, 6.447, 5.109], [8.502, 2.291, 13.251], [4.756, 4.007, 8.258], [2.863, 2.08, 17.557], [0.583, 4.335, 8.598], [7.188, 9.794, 9.575], [4.233, 8.808, 11.272], [0.914, 9.46, 8.848], [7.845, 2.907, 6.372], [2.651, 0.635, 12.967], [2.125, 10.384, 9.429], [8.814, 4.104, 5.85], [8.344, 1.584, 5.536], [6.611, 7.559, 8.168], [1.002, 4.284, 5.455], [5.262, 9.753, 6.527], [1.362, 9.98, 6.334], [8.335, 0.04, 6.059], [10.143, 5.045, 5.949], [5.126, 0.164, 18.683], [5.351, 8.254, 5.903], [4.578, 4.567, 14.736], [4.787, 9.652, 12.501], [2.798, 0.661, 8.162], [10.007, 5.108, 12.43], [7.88, 0.178, 10.724], [0.147, 1.197, 12.84], [9.176, 7.733, 5.747], [5.084, 4.227, 6.689], [10.095, 8.07, 7.044], [2.203, 3.553, 6.281], [0.196, 9.522, 7.4], [6.27, 3.27, 6.121], [4.989, 9.603, 8.114], [3.266, 3.74, 12.162], [9.394, 0.018, 7.314], [8.992, 1.024, 9.894], [4.514, 4.725, 9.69], [2.123, 1.965, 5.976], [2.608, 6.422, 11.192], [6.924, 4.006, 17.611], [8.313, 3.378, 10.607], [6.756, 10.362, 6.398], [8.835, 9.25, 5.13], [3.482, 7.545, 11.932], [2.649, 5.201, 12.234], [10.26, 2.956, 8.771], [2.582, 0.539, 6.563], [6.294, 7.138, 6.62], [3.192, 9.528, 10.261], [7.734, 7.048, 5.94], [3.341, 5.89, 9.814], [6.879, 1.338, 11.385], [7.544, 2.695, 11.996], [6.731, 3.996, 12.429], [9.028, 6.358, 10.403], [1.498, 0.918, 10.503], [10.331, 5.324, 7.552], [4.1, 3.559, 10.791], [0.732, 4.874, 10.076], [8.832, 2.489, 9.282], [5.694, 5.737, 15.051], [3.7, 4.014, 5.872], [6.056, 8.792, 9.047], [3.808, -0.438, 17.96], [1.588, 6.397, 21.8], [5.085, -0.286, 23.328], [10.337, 0.027, 21.502], [5.084, 2.521, 23.266], [4.644, 0.866, 15.014], [8.588, 1.147, 21.795], [3.622, 9.896, 14.115], [10.084, 6.752, 17.79], [1.585, -0.286, 23.323], [3.151, 3.054, 19.282], [4.862, 1.389, 19.71], [5.089, 7.774, 23.274], [5.089, 6.398, 21.804], [4.013, 7.177, 17.52], [1.731, 9.17, 19.073], [3.338, 9.063, 22.899], [1.651, 6.714, 19.557], [10.339, 9.065, 22.898], [8.821, 6.919, 15.369], [3.337, 0.028, 21.508], [8.588, 4.962, 23.325], [5.083, 4.96, 23.328], [6.842, 7.806, 21.323], [1.717, 0.314, 17.738], [10.337, 5.28, 21.506], [8.745, 0.06, 17.758], [5.119, 6.643, 19.651], [1.586, 4.961, 23.321], [3.337, 5.281, 21.505], [1.584, 2.521, 23.26], [6.837, 5.282, 21.512], [10.397, 9.291, 17.315], [3.331, 2.551, 21.31], [10.335, 3.81, 22.89], [5.42, 9.281, 19.525], [10.337, 7.801, 21.32], [8.505, 1.368, 19.47], [10.298, 2.737, 19.182], [3.333, 3.811, 22.892], [5.086, 1.146, 21.799], [7.074, 6.857, 12.741], [10.219, 4.183, 17.617], [6.839, 9.064, 22.904], [5.12, 3.868, 19.391], [1.586, 1.146, 21.792], [7.022, 7.978, 19.098], [1.591, 7.772, 23.269], [8.586, 2.522, 23.264], [10.332, 2.552, 21.307], [1.317, 5.432, 17.973], [5.195, 5.265, 17.923], [10.456, 8.123, 19.21], [8.743, 9.171, 19.392], [6.835, 2.555, 21.313], [6.838, 0.032, 21.514], [8.589, 7.773, 23.277], [1.38, 3.989, 19.54], [1.874, 2.874, 12.149], [6.836, 3.812, 22.897], [6.825, 2.706, 19.157], [3.557, 8.155, 19.188], [8.53, 6.589, 19.7], [8.592, -0.285, 23.325], [8.52, 5.297, 18.085], [1.628, 1.437, 19.668], [5.063, 8.517, 15.14], [8.533, 3.876, 19.531], [2.189, 0.346, 15.816], [3.346, 7.804, 21.318], [2.326, 8.427, 14.626], [8.589, 6.4, 21.805], [8.371, 0.668, 15.863], [7.421, 9.334, 14.268], [10.528, 7.879, 15.733], [1.425, 3.115, 14.955], [3.038, 2.2, 15.515], [6.338, 0.959, 17.885], [6.871, 6.517, 17.692], [1.589, 6.648, 16.359], [4.176, 3.462, 13.516], [3.199, 4.734, 17.999], [10.43, 1.333, 17.735], [6.35, -0.147, 15.774], [8.58, 9.907, 11.925], [3.222, 5.425, 14.708], [9.027, 0.084, 13.749], [6.999, 7.39, 14.569], [-0.007, 3.332, 13.474], [1.093, 7.014, 11.182], [7.413, 5.566, 11.303], [4.602, 3.624, 16.047], [10.274, 9.272, 14.409], [7.204, 9.123, 17.389], [3.479, 7.156, 15.543]]}, "run_times": ["melt and quench of 2 cells with the learned potential PET-MAD, 64 runs (167 atoms): 2,313 to 8,141 s each on 4 vCPUs (AMD EPYC, Intel Xeon).", "r²SCAN relaxation, 128 runs (167 atoms): 123 to 738 s each on 16 vCPUs (AMD EPYC, Intel Xeon).", "HSE06 single point, 4 runs (167 atoms): 659 to 696 s each on 16 vCPUs (AMD EPYC)."]}